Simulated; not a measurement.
{"formula": "BaMgPd2Ga2", "space_group": "P-3m1", "property": "orbital make-up of the electronic states", "method": {"name": "r²SCAN, with Löwdin's projections of the states", "program": "our DFT code", "known_error": "In our tests on 61 crystals, our DFT code and VASP agreed within 0.05 eV on a centre and 1 point on a share nine times in ten, but another choice of orbitals often changes a share by 10 to 60% of itself, and typically moves a centre by 0.1 eV, or by 0.3 for an early metal's d and 0.7 for a metal's p."}, "notes": ["Our DFT code projects the states on free atoms' orbitals, made orthogonal by Löwdin's method, and our own script averages over energy, so counts and shares are approximate.", "A shell's centre is the mean energy of the middle 80% of its filled states, over all its element's atoms, and its marks are the means around their 10% and 90% points. Its count includes its share of the bonds, so a formally empty shell has one too.", "Energies are from the Fermi level, and states are counted down to −12 eV, or −17 for Ba 5p, Ga 4s and Ga 4p. A shell may have gaps between its marks, so its centre is a mean and needn't be a level. Weight in a distant band can pull a mark far out, and the centre too.", "Densities of states are of both spins, and are converged to about 5%, except beside narrow peaks and in dips. Those at the Fermi level are averaged over about 0.1 eV, so beside a steep edge they take in its tail.", "The rest of the states lies in shells that aren't named, such as most elements' outer s, or in no orbital, as between the atoms. Most metals' empty p shells aren't projected on, so their neighbours' counts and shares take in part of that weight.", "The empty d shell of Ba is projected on for the shares, and not for the counts.", "The d shell of Ba is wide enough to take in part of the neighbours' states, so its weight at the Fermi level can be too high.", "These states are calculated without spin–orbit coupling, which would split Ba 5p."], "values": {"filled_shells": {"Ba 5p": {"electrons_per_atom": 5.9, "centre_eV": -13.76, "lower_mark_eV": -14.0, "upper_mark_eV": -13.5}, "Pd 4d": {"electrons_per_atom": 9.4, "centre_eV": -3.29, "lower_mark_eV": -4.7, "upper_mark_eV": -2.1}, "Ga 4s": {"electrons_per_atom": 1.5, "centre_eV": -6.13, "lower_mark_eV": -8.0, "upper_mark_eV": -1.6}, "Ga 4p": {"electrons_per_atom": 2.6, "centre_eV": -2.28, "lower_mark_eV": -5.5, "upper_mark_eV": -0.3}}, "states_at_the_fermi_level_per_eV_per_atom": 0.51, "mean_states_per_eV_per_atom_in_ranges_from_the_fermi_level": {"−1.5 to 0 eV": 0.47, "−0.3 to 0 eV": 0.57, "0 to 0.3 eV": 0.39, "0 to 1.5 eV": 0.45}, "shares_at_the_fermi_level_percent": {"Ga 4p": 52, "Ba 5d": 18, "Pd 4d": 15, "Ga 4s": 3, "the rest": 11}, "states_at_the_fermi_level_per_eV_per_atom_of_its_element": {"Ba 5d": 0.56, "Pd 4d": 0.23, "Ga 4s": 0.052, "Ga 4p": 0.81}}, "structure": {"cell": {"a": 4.419, "c": 7.766}, "sites": [["Ba", "1a", 0, 0, 0], ["Mg", "1b", 0, 0, 0.5], ["Pd", "2d", "1/3", "2/3", 0.3656], ["Ga", "2d", "1/3", "2/3", 0.6959]], "relaxed_in": "r²SCAN", "starting_structure": "a calculated one from the Alexandria database"}, "ground_state": {"method": "r²SCAN", "program": "our DFT code", "energy_above_hull_meV_per_atom": 0, "magnetic_order": "none"}, "notes_on_the_results": {"notes": ["Within 1.5 eV of the Fermi level the density of states, per eV and atom and averaged over about 0.1 eV, is highest (0.62) at −0.90 eV. It stays above half of that from −2.08 to −0.58 eV, which reaches beyond those 1.5 eV. Within 1.5 eV of the Fermi level it is lowest (0.27) at −0.50 eV."]}, "run_times": {"this_property": ["Our DFT code, r²SCAN single point with density of states, 2 runs (6 atoms, 405 k-points, 2,601-point k-mesh for the density of states): 15 to 23 s each on 16 vCPUs.", "Of these, the runs added for the analysis of the shells (methods run: r²SCAN) used 6.1 vCPU-minutes.", "Of these, the runs added for the analysis of the Fermi level (methods run: r²SCAN) used 4.0 vCPU-minutes.", "A calculation may also rest on runs that weren't added for it."]}}